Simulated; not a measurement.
{"formula": "LiSeBr4", "space_group": "P-1", "property": "magnetic ground state among collinear orders", "method": {"name": "r²SCAN+rVV10", "program": "dft", "known_error": "On insulators without a U in our tests, it told rightly whether a magnet has a net moment or is an antiferromagnet in 124 of 135, missed measured ordered moments by 0.4 μB on average, and gave an order to 9 of 22 that really have none. Its competing phases and elements may have used any of our builds. Put on one zero, their energies agreed within 0.13 meV per atom in nine of ten, but about one magnetic run in fifty ended in another state."}, "notes": ["The moments are spins alone, and a site's is that within a sphere whose radius is about 0.4 of its atom's shortest bond.", "A label such as Br1 counts that element's sites, in the structure's order."], "caution": "Some of these results are doubtful; see the notes after them.", "values": {"magnetic_order": "antiferromagnetic", "kind_of_order_is_decided_in_this_method": true, "net_moment_μB_per_formula_unit": 0.0, "site_moments_μB": {"Se": [0.21, -0.21], "Br1": [0.04, -0.04]}, "list_of_orders": [{"order": "the ground state's order (spins opposed in all of the Se–Se pairs at 4.14 Å, none at 6.33 Å and all at 6.53 Å)", "energy_meV_per_magnetic_atom": -14.2}, {"order": "spins opposed in all of the Se–Se pairs at 4.14 Å, all at 6.33 Å and none at 6.53 Å", "energy_meV_per_magnetic_atom": -12.1}, {"order": "spins opposed in all of the Se–Se pairs at 4.14 Å, all at 6.33 Å and all at 6.53 Å", "energy_meV_per_magnetic_atom": -11.9}, {"order": "spins opposed in all of the Se–Se pairs at 4.14 Å, none at 6.33 Å and none at 6.53 Å", "energy_meV_per_magnetic_atom": -9.1}, {"order": "no moments", "energy_meV_per_magnetic_atom": 0}]}, "structure": {"cell": {"a": 4.132, "b": 6.536, "c": 6.345, "alpha": 99.73, "beta": 101.35, "gamma": 94.38}, "sites": [["Li", "1a", 0, 0, 0], ["Se", "1e", 0.5, 0.5, 0], ["Br", "2i", 0.1633, 0.3738, 0.2541], ["Br", "2i", 0.4055, 0.1328, 0.7587]], "relaxed_in": "r²SCAN+rVV10", "starting_structure": "a calculated one from the Alexandria database"}, "ground_state": {"method": "r²SCAN+rVV10", "program": "dft", "energy_above_hull_meV_per_atom": 55}, "notes_on_the_results": {"notes": ["By their coarse meshes of k-points, the list's energies can be several meV off.", "Spins are opposed in all of the Se–Se pairs at 4.13 Å. The spins form alternating (1 −1 0) layers, 3.6 Å apart.", "This is the lowest state found from 13 collinear starts. The list's distances and energies, per Se, are from rougher runs with fewer k-points, on the structure relaxed from parallel spins. With the two compared states relaxed and with the full k-points, this state lies 9.4 meV per Se below the state without moments.", "In r²SCAN+rVV10, a gap as narrow as this crystal's is often half the real one, or less."]}}